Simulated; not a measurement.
{"formula": "RuCd2H6", "space_group": "Fm-3m", "property": "orbital make-up of the electronic states", "method": {"name": "r²SCAN, with Löwdin's projections of the states", "program": "our DFT code", "known_error": "In our tests on 61 crystals, our DFT code and VASP agreed within 0.05 eV on a centre and 1 point on a share nine times in ten, but another choice of orbitals often changes a share by 10 to 60% of itself, and typically moves a centre by 0.1 eV, or by 0.3 for an early metal's d and 0.7 for a metal's p."}, "notes": ["Our DFT code projects the states on free atoms' orbitals, made orthogonal by Löwdin's method, and our own script averages over energy, so counts and shares are approximate.", "A shell's centre is the mean energy of the middle 80% of its filled states, over all its element's atoms, and its marks are the means around their 10% and 90% points. Its count includes its share of the bonds, so a formally empty shell has one too.", "In our tests against measurement (in arXiv:1505.05245 and arXiv:2007.11150), r²SCAN put the d states of Zn and Cd 1.6 to 3.2 eV too high.", "Energies are from the valence-band top, and states are counted down to −12 eV, or −17 for Cd 4d. A shell may have gaps between its marks, so its centre is a mean and needn't be a level. Weight in a distant band can pull a mark far out, and the centre too.", "The shares of the highest filled and the lowest empty state are means over any states that are degenerate with them. Those within 0.3 eV can differ, since a flatter band nearby can outweigh that state.", "The remaining notes are on the crystal's structure and ground state.", "The gap in r²SCAN is typically 20 to 30% too narrow, by our tests."], "caution": "Some of these results are doubtful; see the notes after them.", "structure": {"cell": {"a": 6.875}, "sites": [["Ru", "4a", 0, 0, 0], ["Cd", "8c", 0.25, 0.25, 0.25], ["H", "24e", 0.2437, 0, 0]], "relaxed_in": "r²SCAN", "starting_structure": "a calculated one from the Alexandria database"}, "values": {"filled_shells": {"Ru 4d": {"electrons_per_atom": 7.8, "centre_eV": -1.5, "lower_mark_eV": -4.4, "upper_mark_eV": -0.1}, "Cd 4d": {"electrons_per_atom": 10.0, "centre_eV": -7.49, "lower_mark_eV": -7.9, "upper_mark_eV": -6.7}, "H 1s": {"electrons_per_atom": 1.3, "centre_eV": -3.32, "lower_mark_eV": -7.3, "upper_mark_eV": -0.4}}, "shares_within_0.3_eV_of_the_valence_band_top_percent": {"Ru 4d": 73, "H 1s": 22, "Cd 4d": 3, "the rest": 2}, "shares_within_0.3_eV_of_the_conduction_band_bottom_percent": {"H 1s": 31, "Ru 4d": 16, "Cd 4d": 1, "the rest": 53}, "shares_of_the_highest_filled_state_percent": {"Ru 4d": 74, "H 1s": 21, "Cd 4d": 4, "the rest": 2}, "shares_of_the_lowest_empty_state_percent": {"H 1s": 29, "Cd 4d": 1, "the rest": 70}}, "ground_state": {"method": "r²SCAN", "program": "our DFT code", "energy_above_hull_meV_per_atom": 8, "magnetic_order": "none"}, "notes_on_the_results": {"notes": ["The rest of the states lies in shells that aren't named, such as most elements' outer s, or in no orbital, as between the atoms. At the conduction-band bottom it is so large that the named shells are a poor description. Most metals' empty p shells aren't projected on, so their neighbours' counts and shares take in part of that weight.", "The remaining notes are on the crystal's structure and ground state.", "The crystal lies 8 meV per atom above another structure of this formula, one from our own calculations in space group R-3."]}, "run_times": {"this_property": ["Our DFT code, r²SCAN single point with density of states (9 atoms, 7×7×7 k-mesh, 14×14×14 k-mesh for the density of states): 11 s on 4 vCPUs (Intel Xeon)."]}}